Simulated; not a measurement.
{"title": "Diffusion of Ni through Mo₂C, by Mo vacancies", "series": ["Guests in Mo₂C, on the Mo site", "Ni in conducting carbides, on a metal's site"], "method": "Plane-wave PAW DFT in our DFT code, in a neutral periodic cell of the ideal crystal, of fixed size, at 0 K, with no zero-point energy or spin–orbit coupling. The learned potential PET-OMat-S 1.0 proposed starting structures, and gives none of the values. r²SCAN relaxed them with quicker settings: a 2×2×2 k-mesh, a smearing of 0.2 eV, coarser grids, larger cores for a host's late metals, and plane waves that fade out around 390 eV. r²SCAN's energies are single points at those structures, on a 6×6×5 mesh (interpolated from a coarser one) with that cutoff at 510 eV and a search for lower electronic and magnetic states, and are extrapolated from a smearing of 0.1 eV to none. PBEsol, RPBE and optB86b-vdW gave single points on the coarse mesh, with spin only where r²SCAN has moments and with those structures stretched to each one's own lattice, and take r²SCAN's correction for the mesh. HSE06 did likewise at r²SCAN's lattice, for r²SCAN's lowest form and highest saddle alone, though a hybrid on so coarse a mesh is unreliable in a conductor.", "search": "The potential found 50 forms and tried 135 paths between them. r²SCAN then made 24 relaxations, screened the saddles that could matter by single points, and made 10 climbing-image elastic bands, from bent starts. No saddle's vibrations were calculated. The search allows one vacancy, within 5.6 Å of the guest, and at most one host atom on a wrong site, so it leaves out clusters of vacancies. This is diffusion through the perfect lattice, while in a real film grain boundaries are often much faster.", "definitions": "The migration barrier is the highest saddle of the lowest path found on which the guest can travel without end, over the defect's lowest form. The pair has to travel as a whole, so the vacancy must also get round the guest, or leave it and come back. A binding energy is positive where the two attract. The activation energies are the highest saddle over the lone guest on its site, with and without the cost of making the vacancy, and hold at low temperature while few guests are paired. But where a vacancy costs less than the binding energy, most guests on these sites are paired in equilibrium, so the one with equilibrium vacancies counts from the pair, and equals the migration barrier. Clusters aren't allowed for. A guest that prefers another sort of site has to pay that difference too. A removed host atom goes to a reservoir at either of two limits. Each is where the host meets that pure element (body-centred cubic Mo; diamond) or, if that comes first, where the other element's vacancies cost nothing. Each method has its own limits, which are named as in r²SCAN. These are outer bounds, which ignore antisites, the host's other compounds and any that the guest would form. A relaxation volume is by how much the defect would swell the crystal at a fixed shape (which the bulk modulus also assumes), and directions are on the conventional cell's three axes.", "known_errors": "Against measurements, the main method's activation energies with equilibrium vacancies, taken at a pure element's chemical potential or midway between the two and not at these records' narrower limits, were 51% off on average (2.25 eV, and at worst 101% too high, for Mo in MoSi₂) for 10 cases in TiC, ZrC, NbC, NiAl, MoSi₂, TiSi₂, CoSi₂ and TiN, and 9 were too high. That misses our mark for the values. The other functionals erred alike. The cell's size and the search's limits explain a part. The rest, which wasn't tested, is probably that real samples are off stoichiometry, and diffuse by clusters of defects or along boundaries. So diffusion in a real film may be many decades faster. The barrier wasn't checked apart from the other terms. In tests, a final mesh 1.6 times as dense moved 9 barriers by 0.01 eV on average (0.4% of their size, and 0.03 eV at most), and 21 vacancies' formation energies by 0.03 eV on average (1.4% of their size, and 0.13 eV at most). Cells of twice the size moved 14 barriers by 0.09 eV on average (3.0% of their size, and 0.39 eV at most), and 12 vacancies' formation energies by 0.07 eV on average (2.3% of their size, and 0.29 eV at most). VASP in our DFT code's place moved 7 barriers by 0.01 eV on average (0.3% of their size, and 0.02 eV at most), and 4 vacancies' formation energies by 0.01 eV on average (0.3% of their size, and 0.02 eV at most). The search can miss a lower path or form. Of 53 routes that a test searched again, twice as hard and with other potentials, 4 ended with a saddle or a resting form over 0.1 eV lower, and 2 with one that much higher, by up to 23% of the barrier. Binding energies are less sure in proportion. The denser mesh moved 7 of them by 0.03 eV on average (9% of their size, and 0.06 eV at most), and the larger cells moved 10 by 0.04 eV (10%, and 0.14 eV at most).", "doubts": ["Some of these results are doubtful; see the notes after them."], "host": {"name": "Mo₂C", "structure": "anti-α-PbO₂ type", "space_group": "Pbcn (60)", "r²SCAN lattice constants, Å": [4.725, 6.052, 5.209], "r²SCAN bulk modulus, GPa": 308, "supercell": "144 sites, at least 12.05 Å from their images", "formation energy, eV per atom": {"r²SCAN": -0.17, "PBEsol": -0.2, "RPBE": -0.18, "optB86b-vdW": -0.19}, "r²SCAN mean Bader charges, e": {"Mo": 0.8, "C": -1.61}, "r²SCAN chemical potentials, in eV from the pure elements'": {"Mo-rich": {"Mo": 0.0, "C": -0.51}, "C-rich": {"Mo": -0.25, "C": 0.0}}}, "values": {"migration barrier, eV": {"r²SCAN": 2.82, "PBEsol": 2.8, "RPBE": 2.79, "optB86b-vdW": 2.68, "HSE06": 3.14}, "vacancy's formation energy, eV": {"against pure Mo": {"r²SCAN": 2.52, "PBEsol": 2.93, "RPBE": 2.46, "optB86b-vdW": 2.77}, "Mo-rich": {"r²SCAN": 2.52, "PBEsol": 2.93, "RPBE": 2.46, "optB86b-vdW": 2.77}, "C-rich": {"r²SCAN": 2.27, "PBEsol": 2.63, "RPBE": 2.19, "optB86b-vdW": 2.49}}, "activation energy with equilibrium vacancies, eV": {"Mo-rich": {"r²SCAN": 4.92, "PBEsol": 5.34, "RPBE": 4.87, "optB86b-vdW": 5.08}, "C-rich": {"r²SCAN": 4.67, "PBEsol": 5.03, "RPBE": 4.6, "optB86b-vdW": 4.8}}, "binding energy of the lowest pair, eV": {"r²SCAN": 0.42, "PBEsol": 0.39, "RPBE": 0.37, "optB86b-vdW": 0.37}, "activation energy at a fixed concentration of vacancies, eV": {"r²SCAN": 2.4, "PBEsol": 2.41, "RPBE": 2.41, "optB86b-vdW": 2.31}, "r²SCAN binding energy of a pair 5.59 Å apart, partly with the quicker settings, eV": -0.01, "the path's highest hop that moves the guest": {"in which": "the guest moves 3.27 Å", "its top over the lowest pair, eV": {"r²SCAN": 1.68, "PBEsol": 1.69, "RPBE": 1.56, "optB86b-vdW": 1.55}}, "directions": "That barrier is for travel along [0 0 1] or any equivalent. A vacancy that goes further than 5.6 Å from the guest wasn't tried, and might open more directions at that barrier.", "migration barrier within the (0 1 0) plane or any equivalent (an upper bound), eV": {"r²SCAN": 2.84, "PBEsol": 2.94, "RPBE": 2.79, "optB86b-vdW": 2.81}, "migration barrier in all three dimensions (an upper bound), eV": {"r²SCAN": 2.92, "PBEsol": 3.04, "RPBE": 2.86, "optB86b-vdW": 2.92}, "agreement": "r²SCAN, PBEsol, RPBE and optB86b-vdW put the migration barrier from 2.68 to 2.82 eV, a spread of 5% of r²SCAN's value."}, "rates": {"about": "Each is log₁₀ of a rate in s⁻¹, as ν exp(−E/kT) with that functional's energy. ν is 3.5 THz, the frequency in a sine-shaped well of the limiting hop's r²SCAN height, length and mass. That leaves out the entropy and the number of equivalent hops, which can add two or more decades, and an error of 0.1 eV is 0.75 decades at 400 °C.", "one pair's passages over the highest saddle": {"100 °C": {"r²SCAN": -25.5, "PBEsol": -25.3, "RPBE": -25.1, "optB86b-vdW": -23.6}, "400 °C": {"r²SCAN": -8.5, "PBEsol": -8.4, "RPBE": -8.3, "optB86b-vdW": -7.5}, "800 °C": {"r²SCAN": -0.7, "PBEsol": -0.6, "RPBE": -0.5, "optB86b-vdW": -0.0}}}, "the lowest form, in r²SCAN": {"form": "The guest is on a site of Mo, 0.21 Å from its centre. Empty site: Mo (3.1 Å from the guest).", "guest's nearest atoms' distances, Å": {"C": [1.98, 1.98, 2.02]}, "guest's Bader charge, e": 0.27, "guest's Bader volume, Å³": 12.1, "guest's moment, μB": 0.0, "relaxation volume, Å³": -7.9, "atoms around the guest (x y z from it, Å)": "C 1.27 -1.33 -0.71; C -1.00 1.54 -0.75; C -0.96 0.07 1.77; Mo -2.22 -1.44 0.97; Mo -2.29 0.13 -1.67; Mo 0.12 -1.46 -2.47; Mo -2.23 1.55 0.95; Mo 0.11 -2.90 0.11; Mo 0.15 1.56 -2.46; Mo 2.46 0.15 -1.65; Mo 2.52 -1.44 0.94; Mo 0.11 3.11 0.16; Mo 0.19 1.54 2.70; Mo 0.09 -1.46 2.75"}, "the highest saddle, in r²SCAN": {"on a hop in which": "an atom of Mo moves 3.05 Å", "that atom's nearest atoms' distances, Å": {"C": [2.16, 2.27, 2.3], "Ni": [2.47], "Mo": [2.69, 2.76]}, "guest's nearest atoms' distances, Å": {"C": [1.9, 2.04, 2.1], "Mo": [2.47]}, "guest's Bader charge, e": 0.18, "guest's Bader volume, Å³": 10.5, "guest's moment, μB": 0.0, "relaxation volume, Å³": -9.8, "atoms around the guest (x y z from it, Å)": "C -1.04 0.25 1.57; C 1.29 -1.08 -1.14; C -0.66 1.62 -1.16; Mo 1.44 0.99 -1.74; Mo -2.22 -1.28 0.68; Mo 0.13 -2.73 -0.21; Mo 0.10 -1.30 2.44; Mo 2.47 -1.22 0.55; Mo -2.14 1.73 0.58; Mo -2.12 0.33 -1.93; Mo 0.18 1.72 2.44; Mo 0.09 -1.34 -2.82; Mo 2.54 1.78 0.66; Mo 0.18 3.25 -0.22; C 1.34 -2.72 1.51"}, "path": {"about": "Energies here are r²SCAN's with the quicker settings, over form A, which is the lowest with the final ones. These hops can be repeated without end, and each round advances the guest by 2.6 Å along [0 0 1] on average.", "forms": {"A": {"energy, eV": 0.0, "form": "The guest is on a site of Mo, 0.21 Å from its centre. Empty site: Mo (3.1 Å from the guest)."}, "B": {"energy, eV": 0.53, "form": "The guest is on a site of Mo, 0.06 Å from its centre. Empty site: Mo (3.0 Å from the guest)."}, "C": {"energy, eV": 0.53, "form": "The guest is on a site of Mo, 0.12 Å from its centre. Empty site: Mo (2.9 Å from the guest)."}, "D": {"energy, eV": 0.53, "form": "The guest is on a site of Mo, 0.08 Å from its centre. Empty site: Mo (2.9 Å from the guest)."}}, "hops": [{"from": "A", "to": "B", "in which": "an atom of Mo moves 2.86 Å", "top, eV": 2.42}, {"from": "B", "to": "C", "in which": "the guest moves 2.86 Å", "top, eV": 1.5}, {"from": "C", "to": "D", "in which": "an atom of Mo moves 3.05 Å", "top, eV": 2.78}, {"from": "D", "to": "D", "in which": "the guest moves 2.83 Å", "top, eV": 1.2}, {"from": "D", "to": "C", "in which": "an atom of Mo moves 3.05 Å", "top, eV": 2.78}, {"from": "C", "to": "B", "in which": "the guest moves 2.86 Å", "top, eV": 1.5}, {"from": "B", "to": "A", "in which": "an atom of Mo moves 2.86 Å", "top, eV": 2.42}, {"from": "A", "to": "A", "in which": "the guest moves 3.27 Å", "top, eV": 1.67}]}, "notes_on_the_results": {"doubts": ["The search stopped with hops still untried that might give a lower path."]}, "run_times": ["r²SCAN relaxation of the perfect supercell, in our DFT code (144 atoms): 133 s on 16 vCPUs (AMD EPYC).", "r²SCAN single points at the full cutoff, on the fine mesh with a search for lower electronic states, and on the coarse mesh, in our DFT code, 8 runs (143 to 144 atoms): 556 to 1,495 s each on 32 vCPUs (AMD EPYC, AMD EPYC 9755).", "single points in PBEsol, RPBE, optB86b-vdW, in our DFT code, 4 runs (143 to 144 atoms): 348 to 2,323 s each on 8 vCPUs (AMD EPYC).", "relaxations of a reference crystal or molecule in each functional, in our DFT code, 8 runs (1 to 12 atoms): 5 to 75 s each on 8 vCPUs (AMD EPYC).", "a search for forms and paths with the learned potential PET-OMat-S 1.0, which only proposes structures (143 atoms): 2,462 s on 8 vCPUs (AMD EPYC).", "a stretch of the search for the lowest path, which is many r²SCAN relaxations and elastic bands, in our DFT code, 11 runs (143 atoms): 3 to 11,535 s each on 16 vCPUs (AMD EPYC, AMD EPYC 9755, Intel Xeon).", "r²SCAN single points at the full cutoff, on the fine mesh with a search for lower electronic states, and on the coarse mesh, in our DFT code (143 atoms): 942 s on 16 vCPUs (AMD EPYC).", "single points in HSE06, in our DFT code (143 atoms): 99 s on one H100.", "a search for single sites' forms with the learned potential PET-OMat-S 1.0, which only proposes structures, 2 runs (143 to 144 atoms): 68 to 343 s each on 4 vCPUs (Intel Xeon).", "r²SCAN relaxations of one site, in our DFT code, 2 runs (143 to 144 atoms): 560 to 1,645 s each on 8 vCPUs (AMD EPYC)."]}